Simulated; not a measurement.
{"formula": "Cu2Te2Se5", "space_group": "C2/m", "property": "Seebeck coefficient against doping and temperature", "of": {"carriers": "holes"}, "method": {"name": "Boltzmann equation at a constant relaxation time, on r²SCAN's bands with spin–orbit coupling and without rVV10", "program": "The DFT code and BoltzTraP2 26.3.1", "known_error": "In our tests on six undoped semimetals at 300 K, it had the wrong sign in four, and missed the measured coefficients by 9 to 177 μV/K. In later tests with the DFT code on ScAs and WSi₂, whose bands overlap by over 1 eV, it had the right signs, and missed their small coefficients by up to 7 μV/K. Our only test on a doped crystal whose bands overlap by over 0.1 eV in r²SCAN was Cu₃SbSe₄, which is really a semiconductor, and there it missed measured coefficients by up to 340 μV/K. Our checks add no k-points between the lines that a note describes, so a value can occasionally be off by several times what they show, above all where many bands cross near an edge, as in a supercell."}, "notes": ["Each mass is that of one parabolic band with as many holes and the same conductivity or Seebeck coefficient. Those are of the holes alone, and count the undoped crystal's own among them.", "The values without an axis are for grains of all orientations side by side. In so low a symmetry the axes are the conductivity's principal ones, which are found anew at each doping and temperature.", "While one sign of carrier conducts, the coefficient depends on how the relaxation time changes with energy, and not on its length. The second set of values has scattering in proportion to the density of states, which in doped crystals missed measurements by more, nearly always falling short, and sometimes had the wrong sign. Among undoped semimetals it had the measured sign in CoSi, NbP, NbAs, TaAs and ScAs, but on r²SCAN's bands not in Fe₂VAl.", "Doping only moves the Fermi level in the static crystal's bands, which is crude at 10²¹ per cm³. Phonon drag and polarons are left out, and whether the crystal can be so doped or so heated isn't calculated.", "The remaining notes are on the crystal's structure and ground state.", "r²SCAN+rVV10 puts Cu's and Ag's filled d levels too high, so such a compound's gap is typically 0.6 to 1.1 eV too narrow, and can close."], "caution": "Some of these results are doubtful; see the notes after them.", "structure": {"cell": {"a": 17.774, "b": 4.037, "c": 6.422, "beta": 99.38}, "sites": [["Cu", "4i", 0.1286, 0, 0.8849], ["Te", "4i", 0.4232, 0, 0.6913], ["Se", "2a", 0, 0, 0], ["Se", "4i", 0.1525, 0, 0.5424], ["Se", "4i", 0.324, 0, 0.9368]], "relaxed_in": "r²SCAN+rVV10", "starting_structure": "a calculated one from the Alexandria database"}, "values": {"net_doping_per_cm3": [1e+18, 1e+19, 1e+20, 1e+21], "seebeck_coefficient_microvolt_per_K": {"300 K": [18, 20, 33, 34], "600 K": [13, 14, 23, 51], "900 K": [11, 11, 17, 51]}, "seebeck_coefficient_with_scattering_by_density_of_states_microvolt_per_K": {"300 K": [5, 5, 6, 20], "600 K": [7, 8, 10, 22], "900 K": [2, 2, 4, 18]}, "seebeck_coefficient_by_axis_microvolt_per_K": {"best conducting": {"300 K": [-6, -5, 9, 40], "600 K": [-25, -24, -15, 65], "900 K": [-32, -31, -25, 30]}, "second": {"300 K": [65, 66, 75, 28], "600 K": [80, 80, 86, 38], "900 K": [84, 84, 87, 75]}, "third": {"300 K": [2, 2, 11, 34], "600 K": [3, 3, 6, 48], "900 K": [8, 8, 11, 48]}}, "conductivity_over_relaxation_time_1e18_per_ohm_m_s": {"300 K": [19, 19, 21, 39], "600 K": [26, 26, 27, 38], "900 K": [32, 32, 32, 39]}, "conductivity_over_relaxation_time_by_axis_1e18_per_ohm_m_s": {"best conducting": {"300 K": [30, 30, 31, 55], "600 K": [41, 41, 40, 51], "900 K": [51, 51, 50, 53]}, "second": {"300 K": [19, 19, 22, 47], "600 K": [25, 26, 27, 48], "900 K": [30, 30, 32, 48]}, "third": {"300 K": [8.8, 8.8, 9.0, 16], "600 K": [12, 12, 12, 16], "900 K": [15, 15, 15, 17]}}, "undoped_seebeck_coefficient_microvolt_per_K": {"300 K": 18, "600 K": 13, "900 K": 11}, "undoped_seebeck_coefficient_with_scattering_by_density_of_states_microvolt_per_K": {"300 K": 5, "600 K": 7, "900 K": 2}, "undoped_seebeck_coefficient_by_axis_microvolt_per_K": {"best conducting": {"300 K": -6, "600 K": -25, "900 K": -32}, "second": {"300 K": 65, "600 K": 79, "900 K": 84}, "third": {"300 K": 2, "600 K": 3, "900 K": 8}}, "undoped_conductivity_over_relaxation_time_1e18_per_ohm_m_s": {"300 K": 19, "600 K": 26, "900 K": 32}, "undoped_conductivity_over_relaxation_time_by_axis_1e18_per_ohm_m_s": {"best conducting": {"300 K": 30, "600 K": 41, "900 K": 51}, "second": {"300 K": 19, "600 K": 25, "900 K": 30}, "third": {"300 K": 8.8, "600 K": 12, "900 K": 15}}, "undoped_carriers_of_each_sign_per_cm3": {"300 K": 1.8e+20, "600 K": 3.2e+20, "900 K": 5e+20}, "fermi_level_below_the_valence_band_top_eV": {"300 K": [0.07, 0.07, 0.08, 0.19], "600 K": [0.07, 0.07, 0.08, 0.18], "900 K": [0.07, 0.07, 0.08, 0.17]}, "conductivity_mass_in_electron_masses": {"300 K": [0.53, 0.53, 0.56, 0.79], "600 K": [0.7, 0.7, 0.72, 0.9], "900 K": [0.88, 0.88, 0.89, 1.0]}, "seebeck_mass_in_electron_masses": {"300 K": [1.6, 1.6, 1.6, 1.5], "600 K": [1.6, 1.6, 1.6, 1.5], "900 K": [1.5, 1.5, 1.5, 1.5]}, "highest_power_factor_over_relaxation_time_1e10_W_per_m_K2_s": {"300 K": 6.3, "600 K": 10, "900 K": 10}, "doping_at_that_power_factor_per_cm3": {"300 K": 5e+20, "600 K": 1e+21, "900 K": 1e+21}, "seebeck_coefficient_at_that_power_factor_microvolt_per_K": {"300 K": 46, "600 K": 51, "900 K": 51}, "overlap_of_these_bands_eV": 0.29}, "ground_state": {"method": "r²SCAN+rVV10", "program": "dft", "energy_above_hull_meV_per_atom": 99, "magnetic_order": "none"}, "notes_on_the_results": {"notes": ["The undoped crystal's own electrons and holes change the coefficient by 10 μV/K or more up to 10²¹ per cm³ at 300 K, up to 10²¹ at 600 K and up to 10²¹ at 900 K, and the second set's often at heavier doping and lower temperature too. Those values hang on the overlap, and on giving electrons and holes the same relaxation time. r²SCAN can close a real gap.", "The bands have an overlap of 0.29 eV, against an overlap of 0.32 eV without spin–orbit coupling. A narrow gap or an overlap can change much with the method, and these results with it.", "Within 0.3 eV of their top, the valence bands have maxima at a point near k = (0.99, 0.14, 0) (2 valleys) and at Γ (one valley, 0.22 eV lower). Here k is in the reciprocal axes of the conventional cell. Valleys with a barrier of under 15 meV between them count as one. Where two bands cross, the interpolation can make the crossing look like a valley.", "The sums count the calculated bands' states within 1.2 eV of the band edges, with BoltzTraP2's limit on the Fermi function's argument (fd._FD_XMAX) set to 60. For the second set, our script finds the mean squared velocity at each energy in bins of 0.005 meV, on up to eight randomly shifted k-meshes.", "BoltzTraP2 interpolated the bands from 2,104 k-points that symmetry leaves distinct, and misses further points near the edges by about 1 meV. The crystal's lattice planes lie up to 8.8 Å apart, so each k-point near a band edge was put on a line of 16 across the zone, at right angles to those planes. As a check, the sums were repeated with lines of half as many, and with a Fourier series that is smoother from one line to the next, and on a coarser mesh of the interpolated bands, each time with other random shifts. That changes the given tables of Seebeck coefficients and conductivities by 1% or less, with a coefficient's size taken as at least 86 μV/K and at most 500.", "If the real crystal has a gap, even HSE06 may leave it too narrow or closed, since the structure was relaxed without one, which can move the bonds that set it.", "The undoped values hang on the overlap, and the coefficient above all on the assumption that electrons and holes have the same relaxation time.", "The highest power factor is sought among the dopings of 10¹⁷ to 10²¹ per cm³ that give the coefficient the carriers' own sign, and leave the Fermi level within 0.5 eV of the overlap. At 600 and 900 K it is still rising at one of those limits. At 300, 600 and 900 K its coefficient is under 100 μV/K in size, so the carriers' own conduction of heat would leave a poor thermoelectric."]}, "run_times": {"this_property": ["r²SCAN single point (9 atoms, 48 k-points): 13 s on 4 vCPUs (Intel Xeon).", "r²SCAN single point (9 atoms, 392 k-points): 17 s on 16 vCPUs (Intel Xeon).", "r²SCAN single point with band energies (9 atoms, 200 k-points, bands at 282 k-points): 28 s on 16 vCPUs (Intel Xeon).", "r²SCAN single point with band energies, 2 runs (9 atoms, 200 k-points): 24 s (bands at 28 k-points) and 38 s (bands at 15 k-points) on 4 vCPUs (Intel Xeon).", "r²SCAN+SOC single point with band energies, 6 runs (9 atoms, 240 k-points): from 18 s (bands at 51 k-points) to 89 s (bands at 133 k-points) on 16 vCPUs, summing to 5.5 min.", "r²SCAN+SOC single point with band energies, 7 runs (9 atoms, 240 k-points): from 70 s to 7.6 min (both of those: bands at 215 k-points) on 16 vCPUs (Intel Xeon), summing to 25 min.", "BoltzTraP2, band interpolation and Boltzmann transport, 3 runs (9 atoms, 10 bands): from 2.2 min (1,582 irreducible k-points) to 3.1 min (2,104 irreducible k-points) on 16 vCPUs, summing to 8.1 min.", "BoltzTraP2, band interpolation and Boltzmann transport (9 atoms, 10 bands, 2,104 irreducible k-points): 81 s on 4 vCPUs (AMD EPYC).", "BoltzTraP2, band interpolation and search for valleys (9 atoms, 10 bands, 608 irreducible k-points): 16 s on 4 vCPUs (AMD EPYC).", "Together these used 11 vCPU-hours."]}}